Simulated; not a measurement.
{"formula": "PbGaO(BO3)", "space_group": "Pnma", "property": "refractive index and optical absorption", "method": {"name": "r²SCAN by independent particles, moved to HSE06's gap, without excitons, local fields, phonons or spin–orbit coupling", "program": "dft", "known_error": "In our tests on 54 crystals with direct gaps over 1.2 eV, it missed the refractive index measured below the gap by 3% on average, while Abbe numbers were about a quarter too high, and absorption near the edge was often only half the measured."}, "notes": ["Local fields, which are strong in a molecule or a molecular ion, would lower the index most along its bonds, and can halve the birefringence. If p, d or f levels of Pb form a band edge, spin–orbit coupling mixes them, which can brighten a weak or forbidden transition, though not one that parity forbids.", "The onsets share the error of HSE06's gap. In our tests on 56 compounds of Tl, Pb or Bi, HSE06 without spin–orbit coupling missed the measured gap by 0.5 eV on average, and was usually too wide.", "Coordinates of k are in the reciprocal axes of the conventional cell.", "The remaining notes are on the crystal's structure and ground state.", "The gap in r²SCAN is typically 20 to 30% too narrow, by our tests.", "With spin–orbit coupling a gap in r²SCAN is usually too narrow, so it needn't be nearer the real one than the gap without."], "caution": "Some of these results are doubtful; see the notes after them.", "structure": {"cell": {"a": 7.093, "b": 5.902, "c": 8.223}, "sites": [["Pb", "4c", 0.0692, 0.25, 0.3599], ["Ga", "4a", 0, 0, 0], ["B", "4c", 0.2761, 0.25, 0.7634], ["O", "4c", 0.1748, 0.25, 0.9063], ["O", "4c", 0.4004, 0.25, 0.3845], ["O", "8d", 0.1716, 0.5474, 0.1924]], "relaxed_in": "r²SCAN", "starting_structure": "a measured one from the Crystallography Open Database"}, "values": {"refractive_index_at_long_wavelengths": 1.99, "electronic_permittivity": 3.97, "refractive_index_at_589_nm": 2.04, "refractive_index_at_589_nm_by_polarisation": {"along a": 1.97, "along b": 2.1, "along c": 2.05}, "birefringence_at_long_wavelengths": 0.105, "birefringence_at_589_nm": 0.124, "abbe_number": 28, "onset_of_direct_absorption_at_1_per_μm_eV": 4.82, "onset_above_band_gap_eV": 0.46, "onset_of_direct_absorption_at_10_per_μm_eV": 4.95, "direct_absorption_at_589_nm_per_μm": 0, "efficiency_of_an_ideal_solar_cell_0.5_μm_thick_by_direct_absorption_percent": 0.0}, "ground_state": {"method": "r²SCAN", "program": "dft", "energy_above_hull_meV_per_atom": 0, "magnetic_order": "none"}, "notes_on_the_results": {"notes": ["Every transition is moved up by 0.65 eV, which makes the least direct gap 4.44 eV, as in HSE06. The band gap in HSE06 is 4.36 eV, and without phonons nothing is absorbed between the two.", "The transition across r²SCAN's least direct gap, at a point near k = (0, 0.2, 0), is forbidden or nearly so: its Kane energy 2|p|²/m is under 0.01 eV. The first transition at that point whose mean Kane energy is 1 eV or more lies 0.61 eV higher.", "Direct absorption that is under 1 per μm, but can still matter in a thick piece, begins at the least direct gap of 4.44 eV.", "The polarisations' onsets lie close together: their spread, from where one reaches 1 per μm to where all do, is 0.06 eV.", "Up to 11 eV, the mean ε₂, smoothed, has peaks of 3.9 at 5.2 eV, 4.5 at 7.1 eV and 4.2 at 9.0 eV.", "Spin–orbit coupling, which is left out, narrows the least direct gap by 0.21 eV, and may move the onsets by as much."]}, "run_times": {"this_property": ["HSE06 single point with band energies (28 atoms, 16 k-points, bands at 2 k-points): 28 s on 16 vCPUs (AMD EPYC).", "r²SCAN single point with independent-particle optics, 2 runs (28 atoms, 48 k-points): 33 s (1 k-point for the optics, 46 empty bands) and 11 min (78 empty bands) on 4 vCPUs (AMD EPYC).", "Together these used 52 vCPU-minutes."]}}